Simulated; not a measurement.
{"material": "P6₃/mmc C(0001) on P6/mmm YB₂(10-11)", "family": "joints between two conductors", "design": {"substrate": "YB2", "film": "C P6_3/mmc", "fit": 1}, "method": "One abrupt interface between two stoichiometric slabs in vacuum, at 0 K, with the film strained to the substrate. Indices are on the axes of each space group's standard setting. Each crystal was relaxed beforehand in r²SCAN+rVV10 in VASP. The learned potential PET-MAD ranked its faces and endings, and with D3 chose the arrangement, and but for magnetic metals and some other magnets set the film's thinning and inner displacements and each slab's far face, which DFT holds as they are. r²SCAN+rVV10 in our DFT code (PAW, 480 eV, dipole correction) relaxed up to 6 Å on each side of the interface, and the same atoms of each slab alone, for up to three pairs of endings. The values are those of the pair with the highest work of separation less the cost of its two cuts, which is the potential's less what the bare slabs gain in DFT.", "check_against_measurements": {"summary": "The works were compared with published values for 30 pairs. The 6 pairs of solid elements, whose values rest on estimated surface energies, were 0.27 J/m² off (root mean square), but the 24 of a metal on a carbide, nitride or boride, mostly measured as liquid drops and then raised by 28% (the median by which the solid metals' calculated surface energies exceed their liquids' measured surface tensions), were 1.3 J/m² too high on average, and their differences hardly beat predicting none (1.15 against 1.26 J/m²). The work functions of 41 faces, nearly all of elements, were 0.31 eV off, and 0.11 eV too low on average. Works between other compounds, and the distance, are unchecked. About a fifth of the library was added after this comparison: most of its magnets, ordered alloys and semimetals, every crystal of over 24 atoms, and those with Pr, Nd or a noble gas.", "properties": {"work of separation": {"bar": "missed, with an error in a change of 1.18 J/m², against a bar of 0.45 and 1.44 for predicting no change", "least_change_taken_as_resolved": "1.45 J/m²"}, "contact potential": {"bar": "missed, with an error in a change of 0.41 eV, against a bar of 0.30 and 0.82 for predicting no change", "least_change_taken_as_resolved": "0.45 eV"}}}, "warnings": ["Nothing tests how far the two crystals would react in time, or whether this interface could be grown. Other faces, endings or oxygen contents can give very different values."], "caution": "Some of these results are doubtful; see the notes after them.", "substrate": {"formula": "YB2", "space_group": "P6/mmm", "lattice_lengths_A": [3.296, 3.296, 3.86], "face": "(10-11)", "cells_in_the_ending": 1, "outer_planes_before_relaxing": "B, Y at 0.4 Å, B at 0.8 Å, B at 2.3 Å", "on_the_relaxed_bare_face": "each element's outermost atom lies at a depth of 0.0 Å for Y and 0.0 Å for B", "bare_work_function_eV": 3.32}, "film": {"formula": "C", "space_group": "P6_3/mmc", "lattice_lengths_A": [2.456, 2.456, 6.64], "face": "(0001)", "cells_in_the_ending": 1, "outer_planes_before_relaxing": "C₂, C₂ at 3.3 Å", "note": "The lattice lengths are the unstrained crystal's, and the bare levels the strained film's.", "bare_work_function_eV": 4.05}, "fit": "16 cells of C(0001) on 5 of YB₂(10-11), with [2-1-10] along [4-51-3], in 79.1 Å² and 218 atoms; the film is strained by −2.3% and −3.1% in the plane and −0.5% along its normal", "values": {"work_of_separation_J_per_m2": 0.63, "shortest_distance_across_A": 1.78, "contact_potential_eV": 0.73}, "standard_errors": {"contact_potential_eV": 0.06}, "definitions": {"work_of_separation_J_per_m2": "The energy to part the interface into two relaxed slabs, with the film still strained.", "shortest_distance_across_A": "The shortest distance between an atom of the substrate and one of the film.", "contact_potential_eV": "The film's work function less the substrate's, on the bare faces that join.", "standard_errors": "Rough allowances for tied endings, a field in a slab, charge in r²SCAN's bands or a semimetal's gap on the k-mesh. They aren't statistical, and leave out the method's own error."}, "search": ["the learned potential PET-MAD, with D3's dispersion, relaxed 32 placings, and has a work of separation of 0.59 J/m² for this one", "YB₂ ends, before relaxing and in one cell of its face, in B, Y at 0.4 Å, B at 0.8 Å, B at 2.3 Å", "C ends, before relaxing and in one cell of its face, in C₂, C₂ at 3.3 Å"], "other_endings": [], "bonding": "shortest distance across 1.78 Å (C–B, the film's atom first); contacts within 1.17 times their covalent radii and 0.7 Å of both atoms' shortest: C–B 2.5 per nm² at 1.78 Å, C–Y 20.2 per nm² at 2.68–3.07 Å", "structure": {"cell_A": [[-8.239, -4.801, 0.0], [8.239, -4.801, 0.0], [0.0, 0.0, 38.4]], "symbols": "B Y B B Y B B Y B B Y B B Y B B Y B B Y B B Y B B Y B B Y B B Y B B Y B B Y B B Y B B Y B B Y B B Y B B Y B B Y B B Y B B Y B B Y B B Y B B Y B B Y B B Y B B Y B B Y B B Y B B Y B C C C C C C C C C C C C C C C C C C C C C C C C C C C C C C C C C C C C C C C C C C C C C C C C C C C C C C C C C C C C C C C C C C C C C C C C C C C C C C C C C C C C C C C C C C C C C C C C C C C C C C C C C C C C C C C C C C C C C C C C C C C C C C C C", "substrate_atoms": 90, "positions_from_the_learned_potential_A": [[3.3, -6.43, 6.84], [-3.3, -3.76, 6.8], [4.94, -5.88, 7.31], [-4.94, -4.65, 8.85], [3.3, -6.81, 9.29], [-3.3, -4.11, 9.57], [-3.29, -2.98, 11.15], [4.94, -5.09, 11.53], [3.3, -7.21, 11.91], [3.3, -6.08, 13.44], [-3.3, -3.39, 13.82], [4.96, -5.51, 14.2], [-4.95, -4.37, 15.76], [3.3, -6.45, 16.03], [-3.31, -3.81, 16.49], [-3.34, -2.68, 17.96], [-4.92, -4.76, 18.6], [3.29, -6.97, 18.42], [-1.65, -1.63, 6.84], [0.0, -3.76, 6.8], [0.0, -1.08, 7.31], [-1.65, -4.65, 8.85], [-1.65, -2.01, 9.29], [-0.0, -4.11, 9.57], [0.0, -2.98, 11.15], [0.0, -0.29, 11.53], [-1.65, -2.41, 11.91], [-1.65, -1.28, 13.44], [0.0, -3.39, 13.82], [-0.0, -0.72, 14.22], [-1.65, -4.37, 15.74], [-1.66, -1.67, 16.16], [-0.0, -3.8, 16.47], [-0.0, -2.69, 17.88], [-1.64, -4.79, 18.5], [-1.6, -2.24, 18.64], [1.65, -1.63, 6.84], [3.3, -3.76, 6.8], [-4.94, -5.88, 7.31], [1.65, -4.65, 8.85], [1.65, -2.01, 9.29], [3.29, -4.11, 9.57], [3.3, -2.98, 11.15], [-4.94, -5.09, 11.53], [1.65, -2.41, 11.91], [1.65, -1.28, 13.44], [3.3, -3.39, 13.82], [-4.96, -5.51, 14.2], [1.65, -4.37, 15.74], [1.65, -1.67, 16.16], [3.31, -3.82, 16.49], [3.34, -2.67, 17.96], [1.65, -4.79, 18.5], [1.6, -2.24, 18.64], [0.0, -6.43, 6.84], [1.65, -8.56, 6.8], [1.65, -5.88, 7.31], [0.0, -9.45, 8.85], [-0.0, -6.81, 9.29], [-6.59, -4.11, 9.57], [1.65, -7.78, 11.15], [1.65, -5.09, 11.53], [0.0, -7.21, 11.91], [-0.0, -6.08, 13.44], [1.65, -8.19, 13.82], [1.65, -5.5, 14.18], [0.0, -9.18, 15.76], [-0.0, -6.47, 16.03], [1.65, -8.64, 16.5], [1.65, -7.45, 18.0], [0.0, -9.48, 18.6], [0.0, -6.9, 18.44], [-3.29, -6.43, 6.84], [-1.65, -8.56, 6.8], [-1.65, -5.88, 7.31], [4.94, -4.65, 8.85], [-3.3, -6.81, 9.29], [6.59, -4.11, 9.57], [-1.65, -7.78, 11.15], [-1.65, -5.09, 11.53], [-3.3, -7.21, 11.91], [-3.3, -6.08, 13.44], [-1.65, -8.19, 13.82], [-1.65, -5.5, 14.18], [4.95, -4.37, 15.76], [-3.3, -6.45, 16.03], [-1.65, -8.64, 16.5], [-1.65, -7.45, 18.0], [4.92, -4.75, 18.6], [-3.29, -6.97, 18.42], [-0.6, -8.3, 31.6], [-1.98, -8.3, 31.6], [-0.58, -8.28, 28.07], [-1.26, -7.08, 28.07], [-0.63, -8.35, 24.66], [-2.0, -8.36, 24.66], [-0.68, -8.46, 21.36], [-1.36, -7.25, 21.51], [5.58, -4.7, 31.6], [4.2, -4.7, 31.6], [5.6, -4.68, 28.07], [4.92, -3.48, 28.07], [5.55, -4.75, 24.6], [4.18, -4.75, 24.6], [5.51, -4.86, 21.22], [4.82, -3.65, 21.3], [3.52, -5.9, 31.6], [2.14, -5.9, 31.6], [3.54, -5.88, 28.07], [2.86, -4.68, 28.07], [3.49, -5.95, 24.61], [2.12, -5.95, 24.63], [3.44, -6.06, 21.32], [2.75, -4.86, 21.16], [1.46, -7.1, 31.6], [0.08, -7.1, 31.6], [1.48, -7.08, 28.07], [0.8, -5.88, 28.07], [1.43, -7.15, 24.67], [0.06, -7.15, 24.68], [1.38, -7.26, 21.51], [0.7, -6.04, 21.46], [-2.66, -7.1, 31.6], [-4.04, -7.1, 31.6], [-2.64, -7.08, 28.07], [-3.32, -5.88, 28.07], [-2.69, -7.15, 24.66], [-4.06, -7.15, 24.6], [-2.74, -7.26, 21.42], [-3.42, -6.06, 21.33], [3.52, -3.5, 31.6], [2.14, -3.5, 31.6], [3.54, -3.48, 28.07], [2.86, -2.28, 28.07], [3.49, -3.55, 24.58], [2.12, -3.55, 24.53], [3.44, -3.64, 21.09], [2.77, -2.45, 20.95], [1.46, -4.7, 31.6], [0.08, -4.7, 31.6], [1.48, -4.68, 28.07], [0.8, -3.48, 28.07], [1.43, -4.75, 24.56], [0.05, -4.75, 24.56], [1.37, -4.84, 21.2], [0.7, -3.67, 20.79], [-0.6, -5.9, 31.6], [-1.98, -5.9, 31.6], [-0.58, -5.88, 28.07], [-1.26, -4.68, 28.07], [-0.63, -5.95, 24.64], [-2.01, -5.95, 24.65], [-0.68, -6.04, 21.46], [-1.35, -4.83, 21.2], [-4.72, -5.9, 31.6], [-6.1, -5.9, 31.6], [-4.7, -5.88, 28.07], [-5.38, -4.68, 28.07], [-4.75, -5.95, 24.59], [-6.12, -5.95, 24.54], [-4.81, -6.07, 21.17], [-5.49, -4.86, 21.23], [1.46, -2.3, 31.6], [0.08, -2.3, 31.6], [1.48, -2.28, 28.07], [0.8, -1.08, 28.07], [1.43, -2.35, 24.49], [0.06, -2.35, 24.47], [1.43, -2.45, 20.4], [0.69, -1.26, 20.82], [-0.6, -3.5, 31.6], [-1.98, -3.5, 31.6], [-0.58, -3.48, 28.07], [-1.26, -2.28, 28.07], [-0.63, -3.55, 24.5], [-2.0, -3.55, 24.54], [-0.68, -3.68, 20.78], [-1.42, -2.45, 20.4], [-2.66, -4.7, 31.6], [-4.04, -4.7, 31.6], [-2.64, -4.68, 28.07], [-3.32, -3.48, 28.07], [-2.69, -4.75, 24.59], [-4.06, -4.75, 24.6], [-2.74, -4.86, 21.16], [-3.43, -3.65, 21.09], [-6.78, -4.7, 31.6], [0.08, -9.5, 31.6], [-6.76, -4.68, 28.07], [0.8, -8.28, 28.07], [-6.81, -4.75, 24.59], [0.06, -9.55, 24.59], [-6.87, -4.87, 21.12], [0.69, -8.46, 21.35], [-0.6, -1.1, 31.6], [6.26, -5.9, 31.6], [-0.58, -1.08, 28.07], [6.98, -4.68, 28.07], [-0.63, -1.15, 24.51], [6.24, -5.95, 24.54], [-0.68, -1.26, 20.82], [6.89, -4.86, 21.12], [-2.66, -2.3, 31.6], [4.2, -7.1, 31.6], [-2.64, -2.28, 28.07], [4.92, -5.88, 28.07], [-2.69, -2.35, 24.54], [4.18, -7.15, 24.6], [-2.76, -2.46, 20.96], [4.82, -6.07, 21.16], [-4.72, -3.5, 31.6], [2.14, -8.3, 31.6], [-4.7, -3.48, 28.07], [2.86, -7.08, 28.07], [-4.75, -3.55, 24.62], [2.12, -8.35, 24.65], [-4.81, -3.65, 21.3], [2.75, -7.26, 21.43]], "relaxed_positions_A": [[3.3, -6.43, 6.84], [-3.3, -3.76, 6.8], [4.94, -5.88, 7.31], [-4.94, -4.65, 8.85], [3.3, -6.81, 9.29], [-3.3, -4.11, 9.57], [-3.29, -2.98, 11.15], [4.94, -5.09, 11.53], [3.3, -7.21, 11.91], [3.3, -6.08, 13.44], [-3.3, -3.39, 13.82], [4.96, -5.51, 14.2], [-4.94, -4.4, 15.75], [3.29, -6.46, 16.03], [-3.3, -3.85, 16.5], [-3.33, -2.72, 17.99], [-4.92, -4.79, 18.58], [3.29, -7.01, 18.4], [-1.65, -1.63, 6.84], [0.0, -3.76, 6.8], [0.0, -1.08, 7.31], [-1.65, -4.65, 8.85], [-1.65, -2.01, 9.29], [-0.0, -4.11, 9.57], [0.0, -2.98, 11.15], [0.0, -0.29, 11.53], [-1.65, -2.41, 11.91], [-1.65, -1.28, 13.44], [0.0, -3.39, 13.82], [0.0, -0.72, 14.21], [-1.64, -4.38, 15.74], [-1.66, -1.69, 16.18], [0.0, -3.83, 16.48], [0.0, -2.73, 17.92], [-1.65, -4.84, 18.53], [-1.62, -2.25, 18.69], [1.65, -1.63, 6.84], [3.3, -3.76, 6.8], [-4.94, -5.88, 7.31], [1.65, -4.65, 8.85], [1.65, -2.01, 9.29], [3.29, -4.11, 9.57], [3.3, -2.98, 11.15], [-4.94, -5.09, 11.53], [1.65, -2.41, 11.91], [1.65, -1.28, 13.44], [3.3, -3.39, 13.82], [-4.96, -5.51, 14.2], [1.64, -4.38, 15.74], [1.66, -1.7, 16.17], [3.31, -3.85, 16.5], [3.34, -2.72, 17.98], [1.65, -4.84, 18.53], [1.63, -2.25, 18.68], [0.0, -6.43, 6.84], [1.65, -8.56, 6.8], [1.65, -5.88, 7.31], [0.0, -9.45, 8.85], [-0.0, -6.81, 9.29], [-6.59, -4.11, 9.57], [1.65, -7.78, 11.15], [1.65, -5.09, 11.53], [0.0, -7.21, 11.91], [0.0, -6.08, 13.44], [1.65, -8.19, 13.82], [1.65, -5.51, 14.19], [0.0, -9.22, 15.76], [0.0, -6.48, 16.02], [1.66, -8.67, 16.49], [1.64, -7.49, 17.96], [0.0, -9.52, 18.56], [0.0, -6.93, 18.38], [-3.29, -6.43, 6.84], [-1.65, -8.56, 6.8], [-1.65, -5.88, 7.31], [4.94, -4.65, 8.85], [-3.3, -6.81, 9.29], [6.59, -4.11, 9.57], [-1.65, -7.78, 11.15], [-1.65, -5.09, 11.53], [-3.3, -7.21, 11.91], [-3.3, -6.08, 13.44], [-1.65, -8.19, 13.82], [-1.65, -5.51, 14.19], [4.95, -4.4, 15.75], [-3.28, -6.46, 16.03], [-1.65, -8.67, 16.49], [-1.64, -7.49, 17.96], [4.92, -4.79, 18.58], [-3.29, -7.01, 18.39], [-0.72, -8.39, 31.45], [-2.1, -8.39, 31.45], [-0.7, -8.37, 27.93], [-1.38, -7.17, 27.93], [-0.72, -8.36, 24.63], [-2.1, -8.37, 24.63], [-0.67, -8.35, 21.38], [-1.35, -7.15, 21.51], [5.46, -4.79, 31.45], [4.08, -4.78, 31.45], [5.48, -4.77, 27.93], [4.8, -3.57, 27.93], [5.46, -4.76, 24.59], [4.08, -4.77, 24.61], [5.51, -4.74, 21.24], [4.83, -3.54, 21.37], [3.4, -5.99, 31.45], [2.02, -5.98, 31.45], [3.42, -5.97, 27.93], [2.74, -4.77, 27.93], [3.39, -5.96, 24.62], [2.02, -5.96, 24.64], [3.44, -5.94, 21.38], [2.77, -4.74, 21.25], [1.34, -7.19, 31.45], [-0.04, -7.19, 31.45], [1.36, -7.17, 27.93], [0.68, -5.97, 27.93], [1.34, -7.16, 24.66], [-0.04, -7.16, 24.67], [1.39, -7.14, 21.51], [0.7, -5.94, 21.42], [-2.78, -7.19, 31.45], [-4.16, -7.19, 31.45], [-2.76, -7.17, 27.93], [-3.44, -5.97, 27.93], [-2.78, -7.16, 24.65], [-4.15, -7.16, 24.61], [-2.72, -7.14, 21.46], [-3.41, -5.95, 21.37], [3.4, -3.58, 31.45], [2.02, -3.58, 31.45], [3.42, -3.57, 27.93], [2.74, -2.37, 27.93], [3.4, -3.56, 24.59], [2.03, -3.56, 24.55], [3.45, -3.52, 21.23], [2.77, -2.34, 21.05], [1.34, -4.79, 31.45], [-0.04, -4.78, 31.45], [1.36, -4.77, 27.93], [0.68, -3.57, 27.93], [1.34, -4.76, 24.59], [-0.04, -4.76, 24.58], [1.38, -4.73, 21.21], [0.7, -3.56, 20.84], [-0.72, -5.99, 31.45], [-2.1, -5.98, 31.45], [-0.7, -5.97, 27.93], [-1.38, -4.77, 27.93], [-0.72, -5.96, 24.64], [-2.1, -5.96, 24.64], [-0.67, -5.93, 21.42], [-1.35, -4.73, 21.21], [-4.84, -5.99, 31.45], [-6.22, -5.98, 31.45], [-4.82, -5.97, 27.93], [-5.5, -4.77, 27.93], [-4.84, -5.96, 24.59], [-6.21, -5.96, 24.54], [-4.79, -5.96, 21.23], [-5.48, -4.74, 21.24], [1.34, -2.38, 31.45], [-0.04, -2.38, 31.45], [1.36, -2.37, 27.93], [0.68, -1.17, 27.93], [1.34, -2.36, 24.5], [-0.03, -2.36, 24.47], [1.45, -2.35, 20.45], [0.7, -1.14, 20.85], [-0.72, -3.58, 31.45], [-2.1, -3.58, 31.45], [-0.7, -3.57, 27.93], [-1.38, -2.37, 27.93], [-0.71, -3.56, 24.51], [-2.09, -3.56, 24.54], [-0.67, -3.56, 20.84], [-1.42, -2.35, 20.45], [-2.78, -4.79, 31.45], [-4.16, -4.78, 31.45], [-2.76, -4.77, 27.93], [-3.44, -3.57, 27.93], [-2.77, -4.76, 24.6], [-4.15, -4.76, 24.6], [-2.73, -4.74, 21.26], [-3.41, -3.52, 21.24], [-6.9, -4.79, 31.45], [-0.04, -9.59, 31.45], [-6.88, -4.77, 27.93], [0.68, -8.37, 27.93], [-6.9, -4.76, 24.57], [-0.03, -9.56, 24.56], [-6.86, -4.75, 21.14], [0.71, -8.35, 21.38], [-0.72, -1.18, 31.45], [6.14, -5.98, 31.45], [-0.7, -1.17, 27.93], [6.86, -4.77, 27.93], [-0.72, -1.16, 24.5], [6.15, -5.96, 24.53], [-0.66, -1.14, 20.85], [6.89, -4.75, 21.14], [-2.78, -2.38, 31.45], [4.08, -7.19, 31.45], [-2.76, -2.37, 27.93], [4.8, -5.97, 27.93], [-2.78, -2.36, 24.54], [4.09, -7.16, 24.61], [-2.74, -2.34, 21.06], [4.83, -5.96, 21.23], [-4.84, -3.58, 31.45], [2.02, -8.39, 31.45], [-4.82, -3.57, 27.93], [2.74, -7.17, 27.93], [-4.84, -3.56, 24.62], [2.03, -8.36, 24.63], [-4.79, -3.54, 21.38], [2.76, -7.14, 21.47]], "largest_force_eV_per_A": 0.212}, "notes_on_the_results": {"warnings": ["C has few states at its Fermi level, which its faces, strain or doping can therefore move, and it's calculated without spin–orbit coupling. On this k-mesh its slab shows a gap of 0.13 eV, within which that level is unsure, and the standard errors allow half of it."]}, "run_times": ["structure search with the learned potential PET-MAD and D3 (218 atoms): 1,119 s on 16 vCPUs (AMD EPYC).", "r²SCAN+rVV10 relaxation of a slab in our DFT code, 3 runs (90 to 218 atoms): 92 to 1,564 s each on 16 vCPUs (Intel Xeon).", "r²SCAN+rVV10 single point of a slab in our DFT code (218 atoms): 393 s on 60 vCPUs (AMD EPYC).", "r²SCAN+rVV10 single point of a slab in our DFT code, 2 runs (90 to 128 atoms): 360 to 459 s each on 16 vCPUs (Intel Xeon)."]}